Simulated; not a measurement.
{"formula": "CsBi3Se5", "space_group": "Pnma", "property": "orbital make-up of the electronic states", "method": {"name": "r²SCAN+rVV10, with Löwdin's projections of the states", "program": "our DFT code", "known_error": "In our tests on 61 crystals, our DFT code and VASP agreed within 0.05 eV on a centre and 1 point on a share nine times in ten, but another choice of orbitals often changes a share by 10 to 60% of itself, and typically moves a centre by 0.1 eV, or by 0.3 for an early metal's d and 0.7 for a metal's p."}, "notes": ["Our DFT code projects the states on free atoms' orbitals, made orthogonal by Löwdin's method, and our own script averages over energy, so counts and shares are approximate.", "A shell's centre is the mean energy of the middle 80% of its filled states, over all its element's atoms, and its marks are the means around their 10% and 90% points. Its count includes its share of the bonds, so a formally empty shell has one too.", "Energies are from the valence-band top, and states are counted down to −17 eV. A shell may have gaps between its marks, so its centre is a mean and needn't be a level. Weight in a distant band can pull a mark far out, and the centre too.", "The shares of the highest filled and the lowest empty state are means over any states that are degenerate with them. Those within 0.3 eV can differ, since a flatter band nearby can outweigh that state.", "The rest of the states lies in shells that aren't named, such as most elements' outer s, or in no orbital, as between the atoms. Most metals' empty p shells aren't projected on, so their neighbours' counts and shares take in part of that weight.", "The empty d shell of Cs isn't projected on, so the other atoms' shares take in part of that weight.", "These states are calculated without spin–orbit coupling, which would split Bi 6p, Cs 5p and Se 4p.", "The remaining notes are on the crystal's structure and ground state.", "Without spin–orbit coupling, the gap in r²SCAN+rVV10 of a compound of Pb, Bi or Po can be far wider than the real one, as it is in PbTe and Bi₂Te₃.", "With spin–orbit coupling a gap in r²SCAN+rVV10 is usually too narrow, so it needn't be nearer the real one than the gap without."], "caution": "The crystal's structure or ground state is in some doubt; see the notes after the results.", "values": {"filled_shells": {"Cs 5p": {"electrons_per_atom": 6.0, "centre_eV": -8.07, "lower_mark_eV": -8.5, "upper_mark_eV": -7.9}, "Bi 6s": {"electrons_per_atom": 2.0, "centre_eV": -10.06, "lower_mark_eV": -13.3, "upper_mark_eV": -3.4}, "Bi 6p": {"electrons_per_atom": 2.3, "centre_eV": null, "lower_mark_eV": null, "upper_mark_eV": -1.8}, "Se 4p": {"electrons_per_atom": 4.7, "centre_eV": -1.85, "lower_mark_eV": -4.5, "upper_mark_eV": -0.4}}, "shares_within_0.3_eV_of_the_valence_band_top_percent": {"Se 4p": 84, "Bi 6s": 12, "Bi 6p": 2, "the rest": 2}, "shares_within_0.3_eV_of_the_conduction_band_bottom_percent": {"Bi 6p": 65, "Se 4p": 16, "Bi 6s": 1, "the rest": 17}, "shares_of_the_highest_filled_state_percent": {"Se 4p": 84, "Bi 6s": 13, "Bi 6p": 2, "the rest": 2}, "shares_of_the_lowest_empty_state_percent": {"Bi 6p": 67, "Se 4p": 12, "Bi 6s": 2, "the rest": 19}}, "structure": {"cell": {"a": 22.584, "b": 4.148, "c": 12.421}, "sites": [["Cs", "4c", 0.2124, 0.25, 0.0108], ["Bi", "4c", 0.0252, 0.25, 0.1369], ["Bi", "4c", 0.1237, 0.25, 0.6968], ["Bi", "4c", 0.4254, 0.25, 0.9078], ["Se", "4c", 0.0623, 0.25, 0.9151], ["Se", "4c", 0.1558, 0.25, 0.4733], ["Se", "4c", 0.3004, 0.25, 0.2541], ["Se", "4c", 0.387, 0.25, 0.695], ["Se", "4c", 0.4805, 0.25, 0.1392]], "relaxed_in": "r²SCAN+rVV10", "starting_structure": "a measured one from the Crystallography Open Database"}, "ground_state": {"method": "r²SCAN+rVV10", "program": "our DFT code", "energy_above_hull_meV_per_atom": 0, "magnetic_order": "none"}, "notes_on_the_results": {"notes": ["Part of Bi 6p lies far down, among the s bands, which pull its lower mark down to −10.7 eV, and can pull its centre too, which comes out at −3.65 eV, so neither is given as a value.", "The highest energy at which Cs 5p holds most of the states is −7.76 eV, and the next band begins 2.80 eV above that.", "The remaining notes are on the crystal's structure and ground state.", "The ground state's band edges weren't searched for again with spin–orbit coupling, so its gap with that may be too wide."]}, "run_times": {"this_property": ["Our DFT code, r²SCAN+rVV10 single point with density of states (36 atoms, 54 k-points, 210-point k-mesh for the density of states): 6.0 min on 16 vCPUs (Intel Xeon)."]}}